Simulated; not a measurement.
{"formula": "CoCrSe3", "space_group": "Cmc2_1", "property": "electric field gradients and quadrupole couplings", "method": {"name": "r²SCAN", "program": "dft", "known_error": "In our tests on 74 crystals, none a known magnet or with a U, 83 quadrupole couplings lay typically 10% from the measured ones, but small ones can be far off, and in four salts with nearly degenerate d orbitals Fe's Mössbauer splittings were mostly 1.6 to 3 times too large."}, "notes": ["The gradients are for atoms at rest. Vzz is the tensor's principal value of largest size. A coupling is the size of eQVzz/h, for the isotope's tabulated quadrupole moment Q (Stone, IAEA, INDC(NDS)-0833, 2021). A site's number counts its element's sites in the structure's order.", "The gradients are those of the magnetic state, whose order, uneven filling of the orbitals or slight distortion can give a site a gradient or an asymmetry that the structure's symmetry forbids. Where it makes a site's atoms differ, the largest is given. An NQR line leaves out the hyperfine field of that order, which would split it.", "The remaining notes are on the crystal's structure and ground state.", "Without a U, r²SCAN can turn an insulating sulfide or selenide with moments into a metal, as r²SCAN did GaV₄S₈ in our tests, though most such metals had no gap in HSE06 either.", "r²SCAN can give a metal moments that are too large, or that the real one lacks, and can choose the wrong order."], "caution": "Some of these results are doubtful; see the notes after them.", "structure": {"cell": {"a": 3.689, "b": 18.877, "c": 5.291}, "sites": [["Co", "4a", 0, 0.0052, 0], ["Cr", "4a", 0, 0.3289, 0.0172], ["Se", "4a", 0, 0.117, 0.25], ["Se", "4a", 0, 0.2119, 0.7986], ["Se", "4a", 0, 0.4471, 0.2332]], "relaxed_in": "r²SCAN", "starting_structure": "a calculated one from the Alexandria database"}, "values": {"sites": {"Co": {"Vzz_1e21_V_per_m2": 2.99, "asymmetry": 0.53, "Vzz_axis": "towards a neighbouring Co", "isotope": "59Co", "quadrupole_coupling_size_MHz": 30.3, "highest_NQR_line_MHz": 6.32}, "Cr": {"Vzz_1e21_V_per_m2": 0.81, "asymmetry": 0.21, "isotope": "53Cr", "quadrupole_coupling_size_MHz": 2.94, "highest_NQR_line_MHz": 1.48}, "Se1": {"Vzz_1e21_V_per_m2": 20.1, "asymmetry": 0.64}, "Se2": {"Vzz_1e21_V_per_m2": 8.72, "asymmetry": 0.74}, "Se3": {"Vzz_1e21_V_per_m2": -9.11, "asymmetry": 0.37}}}, "ground_state": {"method": "r²SCAN", "program": "dft", "energy_above_hull_meV_per_atom": 102, "magnetic_order": "ferromagnetic"}, "notes_on_the_results": {"notes": ["By Löwdin's projections, Co's d orbitals hold 7.74 electrons, and dxy + dx²−y² − (dxz + dyz)/2 − dz² is +0.12, with z along the axis of Vzz. These counts move charge from anions to cations, so they compare only between sites with like neighbours, and to about 0.03 electron. A positive imbalance makes Vzz more positive, but uneven p orbitals, which aren't counted, often outweigh it.", "At Cr, Se1, Se2 and Se3, a coarser mesh of k-points may change the gradient by up to a quarter, or by 0.04 × 10²¹ V/m² where it is small."]}, "run_times": {"this_property": ["r²SCAN single point with electric field gradients, 2 runs (10 atoms, spin-polarised): 2.4 min (1,080 k-points) and 4.1 min (2,250 k-points) on 16 vCPUs.", "r²SCAN single point (10 atoms, 480 k-points, spin-polarised): 65 s on 16 vCPUs (AMD EPYC).", "Together these used 2.0 vCPU-hours."]}}